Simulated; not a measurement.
{"formula": "Lu2Si2O7", "space_group": "C2/m", "property": "surface energy and band edges", "of": {"face": "(1 1 0)", "termination": "2 O, with Lu at 0.42 Å beneath it as cut"}, "method": {"name": "r²SCAN on a slab, with HSE06 for the band edges that are marked so", "program": "dft", "known_error": "In our tests on ten faces, ionisation energies were on average 0.4 eV off in HSE06 and 0.8 in r²SCAN, and up to 1.1 and 1.7 too low (MgO), and seven faces' affinities 0.3 and 0.4 eV off on average, and up to 0.9 and 1.2; the surface energy is untested."}, "notes": ["The band edges are the crystal's own, and leave out the face's states in the gap.", "The cut breaks 15.3 Lu–O (2.21 to 2.27 Å) bonds per nm², for the two new faces together.", "The slab is bare and stoichiometric. A learned potential (PET-OMat) chose its cut and starting positions, from which r²SCAN relaxed it, with its middle held. A reconstruction may have been missed.", "The remaining notes are on the crystal's structure and ground state.", "The gap in r²SCAN is typically 20 to 30% too narrow, by our tests."], "values": {"surface_energy_J_per_m2": 1.19, "ionisation_energy_eV": 7.37, "electron_affinity_eV": 2.06, "ionisation_energy_hse06_eV": 8.2, "electron_affinity_hse06_eV": 1.67, "gap_at_face_eV": 4.68, "filled_surface_states_above_valence_top_eV": 0.52, "empty_surface_states_below_conduction_bottom_eV": 0.11, "tensile_surface_stress_averaged_over_directions_N_per_m": 1.9, "outer_atoms_move_out_from_slab_middle_A": {"O": {"least": -0.14, "greatest": 0.09}}}, "structure": {"cell": {"a": 6.758, "b": 8.83, "c": 4.727, "beta": 102.08}, "sites": [["Lu", "4g", 0, 0.3075, 0], ["Si", "4i", 0.22, 0, 0.4114], ["O", "2c", 0, 0, 0.5], ["O", "4i", 0.3846, 0, 0.7154], ["O", "8j", 0.2362, 0.1516, 0.2197]], "relaxed_in": "r²SCAN", "starting_structure": "a measured one from the Crystallography Open Database", "slab": {"atoms": 33, "thickness_A": 15.9, "surface_cell": {"a": 4.73, "b": 5.56, "gamma": 82.7}}}, "ground_state": {"method": "r²SCAN", "program": "dft", "energy_above_hull_meV_per_atom": 0, "magnetic_order": "none"}, "run_times": {"this_property": ["The learned potential PET-OMat, screening and relaxations of candidate slabs, 3 runs (at most 128 atoms): from 54 s (1 face) to 8.8 min (14 faces) on 16 vCPUs (Intel Xeon), summing to 12 min.", "r²SCAN relaxation in a fixed cell, 6 runs (cell with vacuum): from 37 s (22 atoms, 12 k-points, 6 steps) to 3.4 min (66 atoms, 9 k-points, 6 steps) on 16 vCPUs, summing to 12 min.", "r²SCAN single point, 7 runs: from 4 s (11 atoms, 90 k-points) to 23 s (33 atoms, 15 k-points, cell with vacuum) on 4 vCPUs (AMD EPYC), summing to 71 s.", "r²SCAN single point, 5 runs (cell with vacuum): from 10 s (33 atoms, 20 k-points) to 66 s (66 atoms, 12 k-points) on 16 vCPUs, summing to 2.9 min.", "r²SCAN single point with band energies, 3 runs (cell with vacuum): from 52 s (55 atoms, 15 k-points, bands at 29 k-points) to 2.3 min (66 atoms, 12 k-points, bands at 29 k-points) on 16 vCPUs (AMD EPYC), summing to 4.2 min.", "r²SCAN single point with band energies, 2 runs (11 atoms, bands at 1 k-point): 3 s (54 k-points) and 4 s (36 k-points) on 4 vCPUs (AMD EPYC).", "HSE06 single point with band energies (11 atoms, 36 k-points, bands at 2 k-points): 16 s on 16 vCPUs (AMD EPYC).", "HSE06 single point, 3 runs (cell with vacuum): from 2.5 min (22 atoms, 9 k-points) to 8.8 min (33 atoms, 6 k-points) on 16 vCPUs, summing to 17 min.", "Together these used 13 vCPU-hours.", "These runs were for 3 cuts of its faces together."]}}